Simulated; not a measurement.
{"property": "adsorption energy", "adsorbate": "HfCl4", "adsorbate_name": "hafnium tetrachloride", "adsorbate_formula": "Cl4Hf", "surface": "bare Cu₂O(111)", "series": ["Adsorption of compounds of Hf on bare Cu₂O(111), changing the ligands", "Adsorption of the compounds MCl4 on bare Cu₂O(111), changing the central atom M", "Adsorption of HfCl4 on bare oxides, changing the oxide"], "definition": "The energy of the slab with one adsorbate, less those of the relaxed clean slab and the free adsorbate, so that a negative one means binding. It has no zero-point, thermal or spin–orbit term.", "method": "Plane-wave PAW DFT, with a dipole correction and Gaussian smearing of 0.01 eV, extrapolated to none. r²SCAN+rVV10 relaxed the slabs at a cutoff of 570 eV with the Γ point. rev-vdW-DF2, RPBE-D3 and HSE06-D3 are self-consistent single points on those structures, at 510 eV. D3 is the dftd3 library's, with zero damping for RPBE and Becke–Johnson damping for HSE06. The free adsorbate is in a box, at Γ. The DFT code's cutoffs are the middle of a smooth edge, and its single points have its search for lower electronic states. The slab's runs have no spin, and that with the adsorbate was tested for a magnetic state. This state may have a partly filled band, so it and the clean slab also had single points with a Γ-centred 3×3 mesh. Those raise its energy in r²SCAN+rVV10 by 0.06 eV (2% of the first value), and give the values here. The structures were relaxed on the first mesh, from which the levels, moments and other properties come too. The lowest few structures were ranked again on the denser mesh, which gives the other relaxed structures' energies.", "slab": "The slab was cut from the bulk crystal, with 4 trilayers, of which the lowest 2 are held. Its back is bare and relaxed. Its cell has 32 O and 64 Cu, and one adsorbate on one side, which is 0.81 per nm².", "search": "The learned potential PET-MAD with D3 and another learned potential proposed poses from 208 starts and 48 further moves. DFT took a few steps in 10 trials, and went on to relax 3. The search was for the whole molecule, and didn't look for its reactions, whose products may lie much lower. Starts were put in contact, so a barrier may lie between the gas and a structure here.", "known_errors": "Against 25 measured energies of small molecules on bare MgO, TiO₂ and ZnO, r²SCAN+rVV10 passed our check. It missed them by 0.12 eV on average (20% of their mean), always binding too strongly, and changes between like cases by 0.08 eV (23%). The other methods' errors in the energies were 9% in rev-vdW-DF2, 17% in RPBE-D3, 24% in HSE06-D3 and 19% in ωB97M-V. None of those adsorbates had Cl or Hf, so this case counts as unchecked. In 76 adsorptions of molecules on silicon and, less often, its oxide and nitride, mostly weak ones, the mean differences from our values corrected to CCSD(T) were 8% (0.05 eV) for r²SCAN+rVV10, 10% for rev-vdW-DF2, 12% for ωB97M-V, 15% for RPBE-D3 and 17% for HSE06-D3. In 70 random cases, two searches that were at least as thorough as this one differed by over 0.05 eV in five (by up to 1.2 eV, or about 50%), and in a sixth only one of them found a minimum with the molecule whole. So a lower structure is missed in a few per cent or more. In 25 cases, 1.3 to 2 times the area moved the energy by 0.02 eV on average (1%), and 0.19 at most. In 27 cases on nine crystalline faces, a slab half as thick again moved it by 0.01 eV on average (1%) and 0.08 at most, but on rutile TiO₂(110) the thickness moved it by up to 0.3 eV (12%).", "notes": ["This is the stoichiometric face, whose singly bonded Cu have sunk sideways, 1.6 Å from their sites, and move easily. A face without them may be more stable, and wasn't tried.", "Relaxed again without the adsorbate, the slab ended 0.11 eV below its first form in r²SCAN+rVV10, and the energies count from that lower one. The search was then made again on the lowered slab, and its counts are of that second one."], "doubts": ["Some of these results are doubtful; see the notes after them."], "adsorption_energy_eV": {"r²SCAN+rVV10": -3.86, "rev-vdW-DF2": -3.24, "RPBE-D3": -3.38, "HSE06-D3": null}, "why_null": {"HSE06-D3": "It was run only on the first mesh, which is too coarse for this state."}, "agreement": "The 3 functionals agree on the sign. They span 0.62 eV, or 16% of r²SCAN+rVV10's value.", "energy_from_the_free_adsorbate_on_the_first_mesh_which_is_too_coarse_eV": {"r²SCAN+rVV10": -3.93, "rev-vdW-DF2": -3.29, "RPBE-D3": -3.42, "HSE06-D3": -3.25}, "in_r²SCAN+rVV10": {"geometry": {"about": "A bond here is a distance within 0.4 Å of the sum of two covalent radii, or 0.3 Å with H.", "binding": "Its Hf is bonded to 2 O of the surface; 3 of its Cl are each bonded to 1 Cu of the surface. Within the slab 2 Cu–O bonds opened and 1 Cu–O bond formed.", "bonds_to_the_surface": {"adsorbate Hf (which had bonds to 4 Cl) to surface O (which had bonds to 4 Cu)": {"ang": [1.88], "bond_index_ICOBI": [1.24]}, "adsorbate Hf (which had bonds to 4 Cl) to surface O (which had bonds to 3 Cu)": {"ang": [2.08], "bond_index_ICOBI": [0.63]}, "adsorbate Cl (which had bonds to 1 Hf) to surface Cu (which had bonds to 1 O)": {"ang": [2.14, 2.16, 2.18], "bond_index_ICOBI": [0.41, 0.37, 0.35]}}, "height_of_its_lowest_Cl_over_the_outermost_O_ang": 1.71, "its_most_changed_bonds_free_and_adsorbed_ang": {"Hf–Cl": [[2.3, 2.875], [2.3, 2.615], [2.3, 2.597], [2.3, 2.354]]}, "largest_move_in_the_slab_but_for_H_ang": {"O": 2.46}, "shortest_distance_to_its_periodic_images_ang": 6.82}, "parts_of_the_energy_on_the_first_mesh_eV": {"straining_the_slab": 3.99, "straining_the_adsorbate": 3.96, "joining_the_two_in_those_shapes": -11.88}, "rVV10's_term_within_the_whole_eV": -0.65, "bader_charges_e": {"net_on_the_adsorbate's_atoms": 0.05, "at_its_closest_bonds_before_and_after": {"surface O (which had bonds to 4 Cu)": [-1.14, -1.15], "adsorbate Hf (which had bonds to 4 Cl)": [2.39, 2.52], "surface O (which had bonds to 3 Cu)": [-1.07, -1.24], "adsorbate Cl (which had bonds to 1 Hf)": [-0.6, -0.61]}}, "dipole_of_the_free_adsorbate_debye": 0.01, "shift_of_the_vacuum_level_on_adsorption_eV": 1.19, "vibrations": {"about": "Harmonic and unscaled. The slab is fixed but for atoms bonded to the adsorbate (unless 6.5 or more times as heavy as their partner), so some modes are partly the slab's. The zero-point change is with all of it fixed. The adsorbed list has only modes with over 12% of their kinetic energy on the adsorbate, so it may lack the Hf–O stretching against the surface, in which mostly the slab's lighter atom moves. Modes against the surface are rough, and those under 100 cm⁻¹ aren't listed.", "free_per_cm": [398, 396, 396, 383, 103, 103, 103, 103, 103], "adsorbed_per_cm": [367, 360, 359, 344, 330, 244, 218, 204, 181, 175, 165, 151, 115, 108, 104, 101, 100], "change_of_zero_point_energy_on_adsorption_eV": 0.03}, "other_relaxed_structures": [{"binding": "Its Hf is bonded to 2 O of the surface; 3 of its Cl are each bonded to 1 Cu of the surface. Within the slab 1 Cu–O bond opened.", "closest_bonds": ["adsorbate Hf (which had bonds to 4 Cl) to surface O (which had bonds to 4 Cu), 1.97 Å", "adsorbate Hf (which had bonds to 4 Cl) to surface O (which had bonds to 3 Cu), 2.04 Å"], "energy_from_the_same_zero_eV": -3.77}], "structure": {"about": "In Å, from the slab's nearest atom, with z along the outward normal.", "cell_ang": [[11.965, 0.0, 0.0], [-5.982, 10.362, 0.0], [0.0, 0.0, 30.0]], "adsorbate": ["Hf -0.31 -1.84 0.20", "Cl -0.45 -4.70 0.00", "Cl -2.89 -1.45 0.06", "Cl -0.48 -2.30 2.50", "Cl 2.28 -2.04 0.05"], "nearest_atoms_of_the_slab": ["O 0.00 0.00 0.00", "O -0.51 -2.15 -1.85", "Cu -0.52 -5.50 -1.98", "Cu -3.27 -0.93 -2.00", "Cu 2.47 -1.18 -1.94", "Cu -0.70 -0.15 -2.15", "Cu 0.87 -3.31 -2.39", "Cu -1.95 -3.28 -2.27", "Cu 3.95 -3.48 -2.20", "O 2.38 -4.43 -2.39", "Cu 1.02 1.19 -0.86", "O 5.42 -2.63 -1.59", "Cu -5.08 -3.46 -2.20", "Cu 2.23 -6.24 -2.13", "Cu 5.19 -0.94 -2.16", "O -3.47 -4.34 -2.36", "Cu -2.40 1.55 -2.37", "Cu -1.10 0.77 -4.24"]}}, "orbital_levels_from_the_vacuum_eV": {"about": "A thin slab's edges differ from a thick crystal's, and may be those of either face. An empty level within 1.2 eV of the vacuum is left out.", "r²SCAN+rVV10": {"free_adsorbate": {"highest_filled": -8.66, "lowest_empty": -2.77}, "clean_slab_on_the_mesh": {"highest_filled": -5.04, "lowest_empty": -4.18}, "with_the_adsorbate_on_the_mesh": {"highest_filled": -6.16, "lowest_empty": -6.09, "shares_of_those_on_the_adsorbate": [0.0, 0.02]}}, "HSE06": {"free_adsorbate": {"highest_filled": -9.29, "lowest_empty": -2.47}, "clean_slab_on_the_mesh": {"highest_filled": -5.63, "lowest_empty": -3.61}, "with_the_adsorbate_on_the_mesh": {"highest_filled": -6.83, "lowest_empty": -6.48, "shares_of_those_on_the_adsorbate": [0.01, 0.02]}}}, "notes_on_the_results": {"doubts": ["In HSE06, the DFT code gave the warning gap_may_close for the slab with the adsorbate.", "It counts as whole, but has 1 Hf–Cl bond stretched by over 18%, and so has gone part of the way to a reaction.", "With the adsorbate the slab has little or no gap in r²SCAN+rVV10, so the energy may depend more than usual on the cell, the mesh and the functional."]}, "runs_below": "They are those on the slab with its adsorbate, and any that ran out of memory. The references' had like inputs, and are left out with their warnings. The first steps were stopped after six on purpose, which the DFT code can call a failure.", "run_times": ["relaxations with a learned potential, and not DFT, 2 runs (101 atoms): 11 to 34 s each on one shared H100.", "search for poses with the learned potential PET-MAD-S 1.6.0 and D3, 2 runs (101 atoms): 826 to 1,766 s each on 16 vCPUs (AMD EPYC, Intel Xeon).", "r²SCAN+rVV10 first steps from several poses in the DFT code, 6 runs (101 atoms): 166 to 605 s each on 8 vCPUs (AMD EPYC).", "r²SCAN+rVV10 relaxation, 3 runs (101 atoms): 141 to 170 s each on 8 vCPUs (AMD EPYC).", "r²SCAN+rVV10 forces at displaced structures, for vibrations, in the DFT code, 2 runs (101 atoms): 2,678 to 2,816 s each on 8 vCPUs (AMD EPYC).", "r²SCAN+rVV10 single point, 4 runs (101 atoms): 381 to 1,362 s each on 8 vCPUs (AMD EPYC).", "rev-vdW-DF2 and RPBE single points (101 atoms): 80 s on 8 vCPUs (AMD EPYC).", "HSE06 single point (101 atoms): 18 s on one H200.", "r²SCAN+rVV10 single point, 2 runs (101 atoms): 264 to 796 s each on 16 vCPUs (AMD EPYC, Intel Xeon).", "rev-vdW-DF2 single point (101 atoms): 84 s on 16 vCPUs (AMD EPYC).", "RPBE single point (101 atoms): 77 s on 16 vCPUs (AMD EPYC)."]}